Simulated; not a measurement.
{"formula": "AgTiTeO6", "space_group": "C2/c", "property": "orbital make-up of the electronic states", "method": {"name": "r²SCAN, with Löwdin's projections of the states", "program": "our DFT code", "known_error": "In our tests on 61 crystals, our DFT code and VASP agreed within 0.05 eV on a centre and 1 point on a share nine times in ten, but another choice of orbitals often changes a share by 10 to 60% of itself, and typically moves a centre by 0.1 eV, or by 0.3 for an early metal's d and 0.7 for a metal's p."}, "notes": ["Our DFT code projects the states on free atoms' orbitals, made orthogonal by Löwdin's method, and our own script averages over energy, so counts and shares are approximate.", "A shell's centre is the mean energy of the middle 80% of its filled states, over all its element's atoms, and its marks are the means around their 10% and 90% points. Its count includes its share of the bonds, so a formally empty shell has one too.", "What a shell has below the lowest energy that is counted, as in the 2s bands of N, O and F, is left out, so its count can be short.", "Energies are from the valence-band top, and states are counted down to −12 eV, or −17 for Te 5s. A shell may have gaps between its marks, so its centre is a mean and needn't be a level. Weight in a distant band can pull a mark far out, and the centre too.", "The shares of the highest filled and the lowest empty state are means over any states that are degenerate with them. Those within 0.3 eV can differ, since a flatter band nearby can outweigh that state.", "The rest of the states lies in shells that aren't named, such as most elements' outer s, or in no orbital, as between the atoms. Most metals' empty p shells aren't projected on, so their neighbours' counts and shares take in part of that weight.", "These states are calculated without spin–orbit coupling, which would split Te 5p.", "The remaining notes are on the crystal's structure and ground state.", "r²SCAN can choose the wrong magnetic order, or give one to a crystal that really has none."], "caution": "The crystal's structure or ground state is in some doubt; see the notes after the results.", "values": {"filled_shells": {"Ag 4d": {"electrons_per_atom": 9.4, "centre_eV": -2.64, "lower_mark_eV": -4.6, "upper_mark_eV": -0.9}, "Ti 3d": {"electrons_per_atom": 1.9, "centre_eV": -3.5, "lower_mark_eV": -6.1, "upper_mark_eV": -1.4}, "Te 5s": {"electrons_per_atom": 0.7, "centre_eV": -9.69, "lower_mark_eV": -9.9, "upper_mark_eV": -7.9}, "Te 5p": {"electrons_per_atom": 1.2, "centre_eV": -5.84, "lower_mark_eV": -6.4, "upper_mark_eV": -3.6}, "O 2p": {"electrons_per_atom": 4.9, "centre_eV": -2.97, "lower_mark_eV": -6.0, "upper_mark_eV": -1.0}}, "shares_within_0.3_eV_of_the_valence_band_top_percent": {"O 2p": 58, "Ag 4d": 34, "Ti 3d": 3, "the rest": 5}, "shares_within_0.3_eV_of_the_conduction_band_bottom_percent": {"Ag 4d": 47, "O 2p": 42, "Ti 3d": 4, "the rest": 6}, "shares_of_the_highest_filled_state_percent": {"O 2p": 61, "Ag 4d": 32, "Ti 3d": 3, "the rest": 3}, "shares_of_the_lowest_empty_state_percent": {"Ag 4d": 51, "O 2p": 34, "Ti 3d": 6, "Te 5s": 1, "Te 5p": 1, "the rest": 8}}, "structure": {"cell": {"a": 5.06, "b": 9.23, "c": 9.566, "beta": 92.05}, "sites": [["Ag", "4a", 0, 0, 0], ["Ti", "4e", 0, 0.3036, 0.25], ["Te", "4e", 0, 0.6323, 0.25], ["O", "8f", 0.1462, 0.472, 0.3573], ["O", "8f", 0.193, 0.1524, 0.3649], ["O", "8f", 0.1943, 0.2274, 0.8571]], "relaxed_in": "r²SCAN", "starting_structure": "a calculated one from the Alexandria database"}, "ground_state": {"method": "r²SCAN", "program": "our DFT code", "energy_above_hull_meV_per_atom": 28, "magnetic_order": "antiferromagnetic"}, "notes_on_the_results": {"notes": ["The remaining notes are on the crystal's structure and ground state.", "The crystal's relaxation began in space group P-31c with 18 atoms in the primitive cell, and didn't keep that symmetry.", "Against the structure on which the magnetic orders were first compared, the lowest one's relaxation strains the crystal by up to 3.1% and shifts atoms by up to 0.38 Å.", "Without a U, the gap in r²SCAN of a compound with moments on an open d shell can be several times too narrow."]}, "run_times": {"this_property": ["Our DFT code, r²SCAN single point with density of states (36 atoms, 72 k-points, 396-point k-mesh for the density of states, spin-polarised): 2.3 min on 16 vCPUs (AMD EPYC)."]}}